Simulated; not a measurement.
{"film": "amorphous SiOₓ with x = 1.75", "guest": "Rb", "method": "Plane-wave PAW DFT in our DFT code, at Γ, in fixed periodic cells with one added atom of the guest. Many starts were proposed by a learned potential, and r²SCAN found every structure here, with a cutoff of 330 eV, coarse grids and a held total spin. Energies are single points at those structures, with a free spin and the program's search for lower electronic states, in r²SCAN, r²SCAN+rVV10 and PBEsol at 570 eV, and in HSE06 and DD-PBE0 at 510 eV. (The cutoffs are smooth, and the program's warnings quote their upper ends, 10% higher.) Another method may prefer another site, spin or path than r²SCAN's. DD-PBE0 is PBE0 with 1/ε∞ of exact exchange, here 0.43. A full shell with a wide gap was tested for a magnetic state only in r²SCAN. There is no spin–orbit coupling, and no thermal or zero-point term. A cell's highest filled and lowest empty Kohn–Sham levels are given where they lie at the guest, shifted for its images, which can put them outside the gap.", "cells": "The film is modelled by 5 periodic cells, with no surface, which were chosen from 12 for a low energy and a wide gap. Each was built from chosen groups, with no dangling bond, by Wooten, Winer and Weaire's bond switching on our own rough springs, at a chosen 2.2 g/cm³, so its chemistry is assumed, and a deposited film has more defects. The learned potential PET-MAD-S 1.6 then relaxed each, with or without a brief anneal, and kept whichever of 30 or more local disturbances lowered it, and r²SCAN+rVV10 relaxed it to zero stress. This record uses 2 of them.", "check_against_measurements": "We found no measured energy of solution or charge level to check these against. Ten ions' bonds in silica, two silicate glasses and As₂Se₃ were a mean of 3.7% from those in X-ray absorption, and mostly too long, which missed our mark of 3%. The measured ions have compensating charges nearby, which these lack, and six are in a glass of another composition.", "known_errors": "Cells scatter by a median 0.14 eV, and in 10 trials another seed's first search moved the stablest energy by a mean of 0.15 eV (each about 6% of a typical one), and at worst by 0.65 eV. In cells four times as large, 9 energies at charge +1 moved by a mean of 0.02 eV (about 1%), 16 at +2 by 0.10 eV (2%), and 10 at higher charges by 0.25 eV (5%), and at worst by 0.53 eV. About a tenth of charged sites have a potential that is centred away from the guest, and can be further off. VASP's r²SCAN, at the same structures, differed from 21 energies of solution by a mean of 0.04 eV (1.5%). A search twice as hard found a site over 0.1 eV lower for 16 of 81 charges, and ended that much higher for 3. Real films have rarer and deeper sites, and other defects, than a few small cells do, and their density may differ.", "film_alone": {"atoms_in_a_cell": {"Si": 40, "O": 70}, "density_g_per_cm3": 2.28, "r²SCAN_permittivity_at_Γ_as_a_median_of_three_cells": {"static": 4.16, "optical": 2.35}, "gap_at_Γ_eV": {"r²SCAN": 4.88, "r²SCAN+rVV10": 4.83, "PBEsol": 4.38, "HSE06": 5.78, "DD-PBE0": 8.06}}, "definitions": "An energy of solution is that of moving one atom from its own crystal (bcc Rb, relaxed in each semilocal method on a dense mesh), or from the vacuum, to the lowest site found in a cell. Any electrons go to or from the middle of that method's gap. A real contact sets another Fermi level, and each eV higher adds the charge × 1 eV, so a negative energy needn't mean that the metal dissolves. A charge is the whole cell's, and needn't be the guest's oxidation state. Its images are corrected by Kumagai and Oba's scheme. Charges from 0 to +1 were tried. A learned potential relaxed over 100 starts in a cell, in its voids and its bonds, and at each charge r²SCAN relaxed the lowest few and some others. The guest replaces no atom, so a slow reaction with the film could end lower. A charge has values only if r²SCAN leaves no loose electron, hole or spin in the film in at least half of the cells, though the film's own bonds may take up or give a pair of electrons. A level under 0 or over the gap lies in a band. Two of the film's atoms count as bonded up to 0.33 Å over their covalent radii's sum, unless both are Si, Ge, B or P and they share two or more N, O or C neighbours. A bond is listed as broken or made only if their distance also changes by over 0.5 Å, and a metal's contacts with metals, Si or Ge aren't listed.", "stablest_charge_at_mid-gap": {"r²SCAN": "+1", "r²SCAN+rVV10": "+1", "PBEsol": "+1", "HSE06": "+1", "DD-PBE0": "+1"}, "its_mean_energy_of_solution_eV": {"from_its_crystal": {"r²SCAN": -1.84, "r²SCAN+rVV10": -2.05, "PBEsol": -1.63}, "from_the_free_atom": {"r²SCAN": -2.58, "r²SCAN+rVV10": -2.88, "PBEsol": -2.46, "HSE06": -2.43, "DD-PBE0": -2.61}}, "references'_moments_μB": {"the_free_atom": 1.0}, "methods_agree_on": {"the_sign_from_its_crystal": true, "the_sign_from_the_free_atom": true}, "by_charge": {"+1": {"mean_from_its_crystal_eV": {"r²SCAN": -1.84, "r²SCAN+rVV10": -2.05, "PBEsol": -1.63}, "mean_from_the_free_atom_eV": {"r²SCAN": -2.58, "r²SCAN+rVV10": -2.88, "PBEsol": -2.46, "HSE06": -2.43, "DD-PBE0": -2.61}, "r²SCAN_lowest_sites": {"cell 1": {"from_its_crystal_eV": -1.71, "charge_correction_in_that_eV": 0.45, "film's_bonds_changed": "none", "neighbours_Å": "O 3.05, O 3.07, O 3.07, O 3.09, O 3.11, O 3.21, O 3.26, O 3.31", "cell's_moment_μB": 0, "atoms_within_3.6_Å_of_the_guest_xyz": "O -3.01 0.21 0.42; O -1.10 -2.51 1.38; O 2.25 0.09 -2.09; O 1.46 -2.35 1.37; O 0.31 3.03 -0.64; O 0.97 -2.04 -2.28; O 3.19 0.53 0.36; O -2.16 2.41 -0.71; Si 0.24 -3.41 1.11"}, "cell 2": {"from_its_crystal_eV": -1.97, "charge_correction_in_that_eV": 0.44, "film's_bonds_changed": "none", "neighbours_Å": "O 2.95, O 2.95, O 3.08, O 3.08, O 3.13, O 3.14", "cell's_moment_μB": 0, "atoms_within_3.6_Å_of_the_guest_xyz": "O 2.42 -1.40 -0.92; O 0.89 -2.75 0.60; O -0.52 2.82 1.13; O 1.84 2.03 1.40; O -2.43 0.17 -1.97; O -3.02 0.60 0.60; O 1.30 0.10 3.23"}}}}, "charges_with_no_value": {"0": "In r²SCAN an electron lies in the film, away from the guest, in most or all of the cells."}, "run_times": ["the guest's starting places, by geometry alone, 2 runs: 9 to 10 s each on 4 vCPUs (AMD EPYC 9755).", "relaxations with a learned potential, and not DFT, 8 runs (111 atoms): 3 to 25 s each on one shared H100.", "relaxations at each charge, in r²SCAN at the searches' cutoff, in our DFT code, 2 runs (111 atoms): 32 s each on one H100.", "single points in r²SCAN, then r²SCAN+rVV10, then PBEsol, with the search for lower states, in our DFT code, 4 runs (110 to 111 atoms): 52 to 101 s each on 8 vCPUs (AMD EPYC, AMD EPYC 9755).", "single points in HSE06, then DD-PBE0, with the search for lower states, in our DFT code, 2 runs (110 atoms): 16 to 18 s each on one H200.", "relaxations of the film with the guest taken out, in r²SCAN at the searches' cutoff, in our DFT code, 2 runs (110 atoms): 47 to 66 s each on 4 vCPUs (AMD EPYC 9755).", "single points in HSE06, then DD-PBE0, with the search for lower states, in our DFT code, 2 runs (111 atoms): 15 to 19 s each on one H100.", "the free atom in r²SCAN, in our DFT code (1 atoms): 24 s on 8 vCPUs (AMD EPYC).", "the free atom in r²SCAN+rVV10, in our DFT code (1 atoms): 31 s on 8 vCPUs (AMD EPYC).", "the free atom in PBEsol, in our DFT code (1 atoms): 10 s on 8 vCPUs (AMD EPYC).", "the free atom in HSE06, in our DFT code (1 atoms): 27 s on 8 vCPUs (AMD EPYC).", "the free atom in DD-PBE0, in our DFT code (1 atoms): 60 s on 8 vCPUs (AMD EPYC 9755).", "the guest's own crystal, relaxed in r²SCAN, in our DFT code (1 atoms): 12 s on 8 vCPUs (AMD EPYC).", "the guest's own crystal, relaxed in r²SCAN+rVV10, in our DFT code (1 atoms): 15 s on 8 vCPUs (AMD EPYC).", "the guest's own crystal, relaxed in PBEsol, in our DFT code (1 atoms): 9 s on 8 vCPUs (AMD EPYC)."]}